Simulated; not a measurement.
{"formula": "MnGa2Se2S2", "space_group": "P1", "property": "surface energy and band edges", "of": {"face": "(1 1 -1)", "terminations": ["S, with GaSe at 0.12 Å beneath it as cut", "MnGaSeS, with GaSe at 1.89 Å beneath it as cut"]}, "method": {"name": "r²SCAN on a slab", "program": "dft"}, "notes": ["The cut breaks 2.4 Ga–S (2.30 Å), 2.4 Ga–Se (2.41 Å) and 2.4 Mn–Se (2.54 Å) bonds per nm², for the two new faces together.", "The slab's two sides differ, so its energy and stress are their means, and any pair of numbers is in the order of the terminations.", "The slab is bare and stoichiometric. A learned potential (PET-OMat) chose its cut.", "The remaining notes are on the crystal's structure and ground state.", "r²SCAN can choose the wrong magnetic order, or give one to a crystal that really has none."], "caution": "Some of these results are doubtful; see the notes after them.", "values": {"mean_surface_energy_J_per_m2": null, "ionisation_energy_eV": null, "electron_affinity_eV": null}, "structure": {"cell": {"a": 5.564, "b": 5.599, "c": 6.543, "alpha": 114.47, "beta": 114.74, "gamma": 90.1}, "sites": [["Mn", "1a", 0, 0, 0], ["Ga", "1a", 0.259, 0.7622, 0.4985], ["Ga", "1a", 0.4981, 0.5199, 0.9971], ["Se", "1a", 0.1149, 0.1455, 0.726], ["Se", "1a", 0.8683, 0.4003, 0.2699], ["S", "1a", 0.387, 0.8766, 0.2546], ["S", "1a", 0.6096, 0.6309, 0.7425]], "relaxed_in": "r²SCAN", "starting_structure": "a calculated one from the Open Quantum Materials Database", "slab": {"atoms": 70, "thickness_A": 19.7, "surface_cell": {"a": 6.58, "b": 13.0, "gamma": 77.4}}}, "ground_state": {"method": "r²SCAN", "program": "dft", "energy_above_hull_meV_per_atom": 5, "magnetic_order": "antiferromagnetic"}, "notes_on_the_results": {"notes": ["As cut, the slab has an electric field inside, from a polar cut or from charge that passes between its sides, and it wasn't relaxed. Another termination of this face needn't have one. Such a field tilts a slab's levels, and makes its energy depend on its thickness. So its figures are unreliable, and none is given as a value.", "The remaining notes are on the crystal's structure and ground state.", "Without a U, the gap in r²SCAN of a compound with moments on an open d shell can be several times too narrow."], "on_the_method": {"known_error": "None applies, since it gives no value."}}, "run_times": {"this_property": ["The learned potential PET-OMat, first guess at the structure, which DFT may not use (14 atoms): 7 s on 4 vCPUs (Intel Xeon).", "The learned potential PET-OMat, screening and relaxations of candidate slabs, 6 runs (at most 96 atoms): from 46 s (1 face) to 5.8 min (14 faces) on 16 vCPUs (AMD EPYC), summing to 15 min.", "r²SCAN single point, 32 runs (spin-polarised): from 12 s (14 atoms, 40 k-points) to 15 min (70 atoms, 54 k-points, cell with vacuum) on 16 vCPUs (Intel Xeon), summing to 2.4 h.", "r²SCAN single point with band energies (14 atoms, 24 k-points, bands at 1 k-point, spin-polarised): 30 s on 4 vCPUs (Intel Xeon).", "HSE06 single point with band energies (14 atoms, 24 k-points, bands at 5 k-points, spin-polarised): 74 s on 16 vCPUs (Intel Xeon).", "Together these used 43 vCPU-hours.", "These runs were for 10 cuts of its faces together."]}}